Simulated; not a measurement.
{"formula": "FeP4", "space_group": "C2/c", "property": "Seebeck coefficient against doping and temperature", "of": {"carriers": "electrons"}, "method": {"name": "Boltzmann equation at a constant relaxation time, on r²SCAN's bands with spin–orbit coupling", "program": "The DFT code and BoltzTraP2 26.3.1", "known_error": "In our only tests with gaps over 1 eV in r²SCAN, on three oxides and TiCoSb, whose gaps reach 2.2 eV, it fell short of all 14 measured coefficients, typically by a third. Our checks add no k-points between the lines that a note describes, so a value can occasionally be off by several times what they show, above all where many bands cross near an edge, as in a supercell."}, "notes": ["Each mass is that of one parabolic band with as many electrons and the same conductivity or Seebeck coefficient. Those are of the electrons alone, and count the undoped crystal's own among them.", "The values without an axis are for grains of all orientations side by side. In so low a symmetry the axes are the conductivity's principal ones, which are found anew at each doping and temperature.", "While one sign of carrier conducts, the coefficient depends on how the relaxation time changes with energy, and not on its length. The second set of values has scattering in proportion to the density of states, which in doped crystals missed measurements by more, nearly always falling short, and sometimes had the wrong sign.", "Doping only moves the Fermi level in the static crystal's bands, which is crude at 10²¹ per cm³. Phonon drag and polarons are left out, and whether the crystal can be so doped or so heated isn't calculated.", "The remaining notes are on the crystal's structure and ground state.", "The gap in r²SCAN is typically 20 to 30% too narrow, by our tests."], "caution": "Some of these results are doubtful; see the notes after them.", "values": {"net_doping_per_cm3": [1e+18, 1e+19, 1e+20, 1e+21], "seebeck_coefficient_microvolt_per_K": {"300 K": [-594, -400, -227, -91], "600 K": [-722, -525, -330, -156], "900 K": [-560, -581, -388, -202]}, "seebeck_coefficient_with_scattering_by_density_of_states_microvolt_per_K": {"300 K": [-456, -264, -112, -45], "600 K": [-607, -410, -225, -89], "900 K": [-465, -488, -298, -133]}, "seebeck_coefficient_by_axis_microvolt_per_K": {"best conducting": {"300 K": [-615, -420, -239, -90], "600 K": [-729, -531, -335, -156], "900 K": [-688, -584, -388, -200]}, "second": {"300 K": [-592, -399, -232, -96], "600 K": [-729, -531, -337, -161], "900 K": [-693, -589, -394, -206]}, "third": {"300 K": [-565, -371, -200, -82], "600 K": [-700, -502, -310, -147], "900 K": [-213, -562, -378, -198]}}, "conductivity_over_relaxation_time_1e18_per_ohm_m_s": {"300 K": [0.029, 0.29, 2.8, 25], "600 K": [0.025, 0.25, 2.5, 23], "900 K": [0.031, 0.22, 2.2, 20]}, "conductivity_over_relaxation_time_by_axis_1e18_per_ohm_m_s": {"best conducting": {"300 K": [0.035, 0.35, 3.6, 35], "600 K": [0.034, 0.34, 3.3, 31], "900 K": [0.039, 0.3, 3.0, 28]}, "second": {"300 K": [0.028, 0.27, 2.6, 26], "600 K": [0.025, 0.25, 2.5, 23], "900 K": [0.029, 0.23, 2.2, 21]}, "third": {"300 K": [0.024, 0.24, 2.2, 15], "600 K": [0.017, 0.17, 1.6, 13], "900 K": [0.025, 0.14, 1.3, 12]}}, "undoped_seebeck_coefficient_microvolt_per_K": {"600 K": -68, "900 K": -128}, "undoped_seebeck_coefficient_with_scattering_by_density_of_states_microvolt_per_K": {"600 K": -111, "900 K": -55}, "undoped_seebeck_coefficient_by_axis_microvolt_per_K": {"best conducting": {"600 K": 560, "900 K": 346}, "second": {"600 K": -617, "900 K": -494}, "third": {"600 K": -677, "900 K": -494}}, "undoped_conductivity_over_relaxation_time_1e18_per_ohm_m_s": {"600 K": 0.00033, "900 K": 0.021}, "undoped_conductivity_over_relaxation_time_by_axis_1e18_per_ohm_m_s": {"best conducting": {"600 K": 0.00047, "900 K": 0.027}, "second": {"600 K": 0.0003, "900 K": 0.02}, "third": {"600 K": 0.00022, "900 K": 0.015}}, "undoped_carriers_of_each_sign_per_cm3": {"600 K": 6900000000000000.0, "900 K": 5.3e+17}, "fermi_level_above_the_conduction_band_bottom_eV": {"300 K": [-0.09, -0.03, 0.04, 0.15], "600 K": [-0.27, -0.15, -0.03, 0.12], "900 K": [-0.47, -0.3, -0.12, 0.08]}, "conductivity_mass_in_electron_masses": {"300 K": [0.98, 0.98, 1.0, 1.1], "600 K": [1.1, 1.1, 1.1, 1.2], "900 K": [1.3, 1.3, 1.3, 1.4]}, "seebeck_mass_in_electron_masses": {"300 K": [2.2, 2.2, 2.6, 3.2], "600 K": [3.0, 3.0, 3.0, 3.2], "900 K": [3.1, 3.1, 3.2, 3.2]}, "highest_power_factor_over_relaxation_time_1e10_W_per_m_K2_s": {"300 K": 22, "600 K": 55, "900 K": 83}, "doping_at_that_power_factor_per_cm3": {"300 K": 6e+20, "600 K": 1e+21, "900 K": 1e+21}, "seebeck_coefficient_at_that_power_factor_microvolt_per_K": {"300 K": -119, "600 K": -156, "900 K": -202}, "gap_of_these_bands_eV": 1.09}, "structure": {"cell": {"a": 5.044, "b": 10.38, "c": 11.067, "beta": 91.23}, "sites": [["Fe", "4c", 0.25, 0.25, 0], ["Fe", "4e", 0, 0.576, 0.25], ["P", "8f", 0.0395, 0.407, 0.5498], ["P", "8f", 0.0605, 0.1032, 0.5241], ["P", "8f", 0.2009, 0.0721, 0.7161], ["P", "8f", 0.201, 0.2326, 0.2075]], "relaxed_in": "r²SCAN", "starting_structure": "a measured one from the Crystallography Open Database"}, "ground_state": {"method": "r²SCAN", "program": "dft", "energy_above_hull_meV_per_atom": 0, "magnetic_order": "none"}, "notes_on_the_results": {"notes": ["The undoped crystal's own electrons and holes change the coefficient by 10 μV/K or more up to 10¹⁸ per cm³ at 900 K, and the second set's often at heavier doping and lower temperature too. Those values hang on the gap, and on giving electrons and holes the same relaxation time. r²SCAN usually makes a gap too narrow.", "The bands have a gap of 1.09 eV, against a gap of 1.10 eV without spin–orbit coupling.", "Within 0.3 eV of their bottom, the conduction bands have minima at the zone-boundary point k = (0, 1, 0) (one valley), at the zone-boundary point k = (0, 1, 0) (one valley, 0.06 eV higher), at a point near k = (0, 0.88, 0) (2 valleys, 0.22 eV higher) and at the zone-boundary point k = (0, 1, 0.5) (one valley, 0.25 eV higher). Here k is in the reciprocal axes of the conventional cell. Valleys with a barrier of under 15 meV between them count as one. Where two bands cross, the interpolation can make the crossing look like a valley.", "The sums count the calculated bands' states within 1.2 eV of the band edges, with BoltzTraP2's limit on the Fermi function's argument (fd._FD_XMAX) set to 60. For the second set, our script finds the mean squared velocity at each energy in bins of 0.005 meV, on up to eight randomly shifted k-meshes.", "BoltzTraP2 interpolated the bands from 2,467 k-points that symmetry leaves distinct, and misses further points near the edges by about 1 meV. The crystal's lattice planes lie up to 11.1 Å apart, so each k-point near a band edge was put on a line of 16 across the zone, at right angles to those planes. As a check, the sums were repeated with lines of half as many, and with a Fourier series that is smoother from one line to the next, each time with other random shifts. That changes the given tables of Seebeck coefficients and conductivities by 1% or less, with a coefficient's size taken as at least 86 μV/K and at most 500.", "The undoped values hang on the gap, and the coefficient above all on the assumption that electrons and holes have the same relaxation time. At 600 K they hold only for a perfect crystal, since a real one's defects can outnumber so few carriers. At 300 K so few carriers cross the gap that they aren't given.", "The highest power factor is sought among the dopings of 10¹⁷ to 10²¹ per cm³ that give the coefficient the carriers' own sign, and leave the Fermi level within 0.5 eV of the gap. At 600 and 900 K it is still rising at one of those limits."]}, "run_times": {"this_property": ["r²SCAN+SOC single point with band energies, 5 runs (20 atoms, 30 k-points): from 23 s (bands at 44 k-points) to 74 s (bands at 129 k-points) on 16 vCPUs (AMD EPYC), summing to 4.5 min.", "r²SCAN+SOC single point with band energies, 8 runs (20 atoms, 30 k-points): from 2.5 min to 6.5 min (both of those: bands at 243 k-points) on 16 vCPUs (Intel Xeon), summing to 35 min.", "BoltzTraP2, band interpolation and Boltzmann transport, 3 runs (20 atoms, 20 bands): from 31 s (1,238 irreducible k-points) to 73 s (2,467 irreducible k-points) on 4 vCPUs (Intel Xeon), summing to 2.5 min.", "BoltzTraP2, band interpolation and search for valleys (20 atoms, 20 bands, 523 irreducible k-points): 4 s on 4 vCPUs (AMD EPYC).", "Together these used 11 vCPU-hours."]}}